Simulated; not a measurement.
{"fragment": "Ru(CH3C(CH2)C(CH2)CH2)", "formula": "RuC6H9", "face": "RuAl(100)", "about": "Part of a network of reactions for the thermal atomic layer deposition of RuAl on itself. The slab was cut from the crystal at rev-vdW-DF2's lattice (a = 2.993 Å), and is 8.8 Å thick, with its lowest 57% of atoms held and Al outermost. In rev-vdW-DF2 it had the lowest surface energy of 8 endings of 5 low-index faces that aren't polar, each in its smallest cell, at chemical potentials midway between those of the film's equilibria with its two neighbouring solids. In rev-vdW-DF2's tests of this slab with Cl, CO and an adatom, a finer k-mesh than the energies' moved an energy of adsorption by up to 0.02 eV (0.9%), a wider cell (where the site was the same) by 0.02 eV (0.9%), and more held layers by 0.02 eV (1.2%), where the percentages are of those energies' mean size.", "method": "Plane-wave PAW DFT. rev-vdW-DF2 made the structures and vibrations, from starts that learned potentials proposed, and r²SCAN+rVV10, optB88-vdW and RPBE are single points on those structures. optB88-vdW is close kin to rev-vdW-DF2, so their agreement shows little, and RPBE has no dispersion, so it binds large fragments too weakly. A star marks what is adsorbed. Each fragment is alone in its cell on a clean face, where a film that grows is crowded and rough. Energies are electronic, with no zero-point energy unless they say so. The slab is Al48Ru36, with its lowest 48 atoms held, in a cell of 1.07 nm² by 27.5 Å, with a dipole correction. Its k-mesh is 2×2 shifted for structures and 3×3 for energies, which are extrapolated from a Gaussian smearing of 0.2 eV. Each energy had a search for lower electronic states. rev-vdW-DF2's also tested for a magnet, and the other methods have spin only where it found one. Free molecules and solids were relaxed in rev-vdW-DF2 too, in cells and meshes of their own, and each method has one cutoff for them and the slab. Atoms count as bonded within 1.22 times the sum of their covalent radii plus 0.1 Å, and hollows of different stacking aren't told apart. Wavenumbers are with the slab held still, so by the reduced mass the stretch of a bond to one of its atoms is too low, by up to about half where that atom is much the lighter.", "search": "The learned potential PET-MAD relaxed 112 starts, which were made by docking it at random sites. It then tried 96 changes to the lowest. Another learned potential relaxed 144 more starts. DFT relaxed 6 of the proposed structures. Its state came from none of those searches' starts, but from a second search or a saddle's descent.", "known_errors": ["Against 9 binding energies of H, O and small molecules on Ru, Rh and Ir, derived from measurements, the mean absolute error was 0.33 eV (29% of the mean size) in rev-vdW-DF2, 0.49 (43%) in r²SCAN+rVV10, 0.33 (29%) in optB88-vdW and 0.29 (25%) in RPBE. In rev-vdW-DF2, all of them were too strong. RPBE's error is mostly that of NH₃ and two alkanes, which it binds too weakly or not at all. In rev-vdW-DF2, 7 differences between them of over 0.2 eV (0.61 on average) were 25% off, and 100% had the right sign. So rev-vdW-DF2 missed our pass mark (0.2 eV and 25%, with differences under 50% off and 85% right in sign). Trends between faces are barely tested. No measured case had a halogen, a precursor or a large ligand, or was on Mo or a compound.", "In all 26 whole reactions that were checked against tabulated enthalpies (of metal halides, carbonyls and RuO₄), all four methods put the way from the gaseous precursor to the film too far uphill, by a mean 1.6 to 1.9 eV a molecule (47% to 57% of the mean size). Their spread doesn't show this error, and how it's shared among the steps is unknown.", "A random 75 early fragments were searched again, about three times as hard and from another seed. In rev-vdW-DF2 that found a state over 0.1 eV lower (3% of a mean formation energy) in 6 of them, by at most 0.8 eV. The larger ones among them had had about 50 to 65 starts on PET-MAD, where later ones have 112."], "first_starts_that_became_something_else_on_PET-MAD": {"RuH(CH3C(CH2)C(CH)CH2)*": 1}, "formation_energy_eV": {"reaction": "Ru(solid) + 6 CH4(g) → Ru(CH3C(CH2)C(CH2)CH2)* + 7.5 H2(g)", "rev-vdW-DF2": 5.26, "r²SCAN+rVV10": 6.2, "optB88-vdW": 5.02, "RPBE": 6.74, "range": "1.72 eV, 30% of their mean size (1.18 eV without RPBE)", "signs": "agree"}, "in_rev-vdW-DF2": {"bonded": "Ru to 4 Al and 1 Ru; C to 1 Al (×2)", "bonds_to_the_slab_Å": {"Ru1–Al(s)": [2.39, 2.41, 2.61, 2.66], "Ru1–Ru(s)": [2.96], "C2–Al(s)": [2.16], "C6–Al(s)": [2.12]}, "own_bonds_Å": {"C2–C5": 1.44, "C5–C6": 1.45, "Ru1–C9": 2.27, "C5–C9": 1.46, "Ru1–C10": 2.13, "C9–C10": 1.44, "C9–C13": 1.53}, "bader_charge_e": -2.69, "bader_charges_e": {"Ru1": -1.42, "C2": -0.5, "C5": -0.0, "C6": -0.53, "C9": -0.1, "C10": -0.16, "C13": 0.02}, "work_function_eV": {"clean": 3.36, "with_it": 3.69}, "d_band_centre_of_the_bonded_atoms_when_clean_eV": -1.24, "largest_move_of_a_slab_atom_Å": 0.26, "poses_and_their_eV_above_it_on_the_structures_mesh": [["Ru to 4 Al and 1 Ru; C to 1 Al (×2)", 0.0], ["Ru to 4 Al and 1 Ru; C to 1 Al", 0.22], ["Ru to 4 Al and 1 Ru; C to 1 Al", 0.23]], "structure_Å": "Ru1 0.00 0.00 1.53; C2 3.15 2.62 2.36; H3 3.60 3.60 2.58; H4 3.75 1.80 2.76; C5 1.73 2.57 2.59; C6 1.00 3.80 2.31; H7 1.56 4.68 2.67; H8 -0.03 3.83 2.68; C9 1.07 1.34 3.02; C10 -0.35 1.25 3.21; H11 -0.98 2.13 3.11; H12 -0.72 0.55 3.98; C13 1.94 0.29 3.72; H14 2.79 -0.04 3.11; H15 2.34 0.69 4.67; H16 1.35 -0.60 3.96; Ru(s) -0.24 -0.23 -1.42; Al(s) 0.12 -2.20 0.14; Al(s) -0.63 1.79 0.04; Al(s) 1.84 0.27 0.02; Al(s) -2.19 -0.58 0.13; Al(s) 3.47 2.64 0.23; Al(s) 0.97 4.26 0.24"}, "run_times": ["a search for a fragment's poses with the learned potential PET-MAD (100 atoms): 681 s on 16 vCPUs (AMD EPYC).", "relaxations with a learned potential, and not DFT (100 atoms): 10 s on one shared H100.", "rev-vdW-DF2 relaxation of a slab, 7 runs (84 to 100 atoms): 28 to 434 s each on 16 vCPUs (AMD EPYC, Intel Xeon).", "rev-vdW-DF2 single point on a slab, with a search for lower electronic states, 3 runs (84 to 100 atoms): 16 to 366 s each on 16 vCPUs (AMD EPYC, Intel Xeon).", "r²SCAN+rVV10 single point on a slab, with a search for lower electronic states, 2 runs (84 to 100 atoms): 105 to 131 s each on 16 vCPUs (AMD EPYC).", "optB88-vdW single point on a slab, with a search for lower electronic states, 2 runs (84 to 100 atoms): 30 to 51 s each on 16 vCPUs (AMD EPYC).", "RPBE single point on a slab, with a search for lower electronic states, 2 runs (84 to 100 atoms): 25 to 31 s each on 16 vCPUs (AMD EPYC).", "rev-vdW-DF2 force constants of an adsorbate by finite differences in the DFT code, 3 runs (100 atoms): 459 to 1,910 s each on 16 vCPUs (AMD EPYC, Intel Xeon)."]}